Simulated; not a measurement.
{"formula": "TlH2Br3", "space_group": "C2/c", "property": "orbital make-up of the electronic states", "method": {"name": "r²SCAN+rVV10, with Löwdin's projections of the states", "program": "our DFT code", "known_error": "In our tests on 61 crystals, our DFT code and VASP agreed within 0.05 eV on a centre and 1 point on a share nine times in ten, but another choice of orbitals often changes a share by 10 to 60% of itself, and typically moves a centre by 0.1 eV, or by 0.3 for an early metal's d and 0.7 for a metal's p."}, "notes": ["Our DFT code projects the states on free atoms' orbitals, made orthogonal by Löwdin's method, and our own script averages over energy, so counts and shares are approximate.", "A shell's centre is the mean energy of the middle 80% of its filled states, over all its element's atoms, and its marks are the means around their 10% and 90% points. Its count includes its share of the bonds, so a formally empty shell has one too.", "Energies are from the valence-band top, and states are counted down to −12 eV, or −17 for Tl 6s, Tl 6p and Br 4p. A shell may have gaps between its marks, so its centre is a mean and needn't be a level. Weight in a distant band can pull a mark far out, and the centre too.", "The shares of the highest filled and the lowest empty state are means over any states that are degenerate with them. Those within 0.3 eV can differ, since a flatter band nearby can outweigh that state.", "The rest of the states lies in shells that aren't named, such as most elements' outer s, or in no orbital, as between the atoms.", "These states are calculated without spin–orbit coupling, which would split Br 4p and Tl 6p.", "The remaining notes are on the crystal's structure and ground state.", "Without spin–orbit coupling, the gap in r²SCAN+rVV10 of a halide of Tl or Pb is typically about 10% too narrow.", "With spin–orbit coupling a gap in r²SCAN+rVV10 is usually too narrow, so it needn't be nearer the real one than the gap without."], "caution": "The crystal's structure or ground state is in some doubt; see the notes after the results.", "structure": {"cell": {"a": 11.077, "b": 8.351, "c": 7.578, "beta": 123.63}, "sites": [["Tl", "4e", 0, 0.1667, 0.25], ["H", "8f", 0.1296, 0.3901, 0.7732], ["Br", "4e", 0, 0.7805, 0.25], ["Br", "8f", 0.2156, 0.4751, 0.2543]], "relaxed_in": "r²SCAN+rVV10", "starting_structure": "a calculated one from the Alexandria database"}, "values": {"filled_shells": {"Tl 6s": {"electrons_per_atom": 2.0, "centre_eV": -3.24, "lower_mark_eV": -4.6, "upper_mark_eV": -0.5}, "Tl 6p": {"electrons_per_atom": 0.8, "centre_eV": null, "lower_mark_eV": null, "upper_mark_eV": -0.9}, "H 1s": {"electrons_per_atom": 0.6, "centre_eV": -4.93, "lower_mark_eV": -5.3, "upper_mark_eV": -4.0}, "Br 4p": {"electrons_per_atom": 5.3, "centre_eV": -1.5, "lower_mark_eV": -4.8, "upper_mark_eV": -0.3}}, "shares_within_0.3_eV_of_the_valence_band_top_percent": {"Br 4p": 93, "Tl 6s": 6, "Tl 6p": 1}, "shares_within_0.3_eV_of_the_conduction_band_bottom_percent": {"Tl 6p": 79, "Br 4p": 7, "H 1s": 2, "the rest": 12}, "shares_of_the_highest_filled_state_percent": {"Br 4p": 100}, "shares_of_the_lowest_empty_state_percent": {"Tl 6p": 81, "Br 4p": 7, "the rest": 12}}, "ground_state": {"method": "r²SCAN+rVV10", "program": "our DFT code", "energy_above_hull_meV_per_atom": 21, "magnetic_order": "none"}, "notes_on_the_results": {"notes": ["Part of Tl 6p lies far down, among the s bands, which pull its lower mark down to −14.3 eV, and can pull its centre too, which comes out at −3.75 eV, so neither is given as a value.", "The remaining notes are on the crystal's structure and ground state.", "The crystal's relaxation moved far from the starting structure."]}, "run_times": {"this_property": ["Our DFT code, r²SCAN+rVV10 single point with density of states (12 atoms, 4×4×4 k-mesh, 9×9×9 k-mesh for the density of states): 16 s on 16 vCPUs (Intel Xeon)."]}}